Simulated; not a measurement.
{"formula": "MgV2O2F8", "space_group": "C2/m", "property": "spin–orbit splittings at the band edges", "method": {"name": "r²SCAN with spin–orbit coupling", "program": "dft", "known_error": "In our tests on 11 semiconductors with no atom heavier than tellurium, r²SCAN's split-off energies were typically 5% under the measured ones (in Carrier and Wei, arXiv:cond-mat/0403409), while its gaps are usually too narrow, and its spin splittings have had only one test against measurement (Sakano et al., arXiv:1205.3005)."}, "notes": ["The bands, and so the gap, were made self-consistent with spin–orbit coupling, with no atom moved.", "The crystal has an inversion, which with time reversal keeps every level twofold, so no band's spins are split.", "Coordinates of k are in the reciprocal axes of the conventional cell.", "The remaining notes are on the crystal's structure and ground state.", "In our tests on thirteen oxides of pentavalent V, the gap in r²SCAN was from 13% narrower than the measured one to 30% wider, and more often wider."], "structure": {"cell": {"a": 8.445, "b": 6.393, "c": 7.465, "beta": 117.15}, "sites": [["Mg", "2a", 0, 0, 0], ["V", "4i", 0.3114, 0, 0.7783], ["O", "4i", 0.2315, 0, 0.5455], ["F", "4i", 0.1139, 0, 0.8197], ["F", "4i", 0.452, 0, 0.138], ["F", "8j", 0.1686, 0.2191, 0.1657]], "relaxed_in": "r²SCAN+rVV10", "starting_structure": "a guess, made by putting other elements into another crystal's structure, and relaxing or resizing it with learned potentials"}, "values": {"r²SCAN_gap_without_the_coupling_eV": 3.77, "r²SCAN_gap_with_the_coupling_eV": 3.77, "valence_top_at": "near k = (0, 0.11, 0.5)", "conduction_bottom_at": "zone-boundary point k = (0, 0, 0.5)", "valence_spin_splitting_meV": 0, "valence_spin_splitting_coefficient_α_eV_Å": 0, "conduction_spin_splitting_meV": 0, "conduction_spin_splitting_coefficient_α_eV_Å": 0}, "ground_state": {"method": "r²SCAN+rVV10", "program": "dft", "energy_above_hull_meV_per_atom": 0, "magnetic_order": "none"}, "notes_on_the_results": {"notes": ["Without the coupling, neither edge is a threefold level that lies clear of the other bands, so no split-off energy is given."]}, "run_times": {"this_property": ["r²SCAN single point, 2 runs (13 atoms): 11 s (60 k-points) and 21 s (245 k-points) on 4 vCPUs (AMD EPYC).", "r²SCAN single point with band energies (13 atoms, 60 k-points, bands at 122 k-points): 9 s on 16 vCPUs (AMD EPYC).", "r²SCAN single point with band energies (13 atoms, 60 k-points, bands at 64 k-points): 15 s on 4 vCPUs (AMD EPYC).", "r²SCAN+SOC single point with band energies (13 atoms, 60 k-points, with a search for the band edges over many further k-points): 14 s on 16 vCPUs (AMD EPYC).", "Together these used 9.3 vCPU-minutes."]}}